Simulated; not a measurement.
{"formula": "Mg2SiS4", "space_group": "Pnma", "property": "point defect", "of": {"defect": "Mg on Si's site"}, "method": {"name": "HSE06 supercell at one k-point, with the atoms held where r²SCAN left them after a search in PBEsol, and corrected for its size", "program": "VASP 6.6.1, with our DFT code for the band gap and the permittivities, and pydefect 0.10.1 for the correction", "known_error": "This sort of defect wasn't checked systematically, but donors' levels deeper than 0.1 eV were 0.3 eV from measured ones on average, and anion vacancies' 0.5 eV; it binds localised holes less deeply than our study in r²SCAN, by up to 2 eV in the widest gaps."}, "notes": ["Charges from +4 to −2 were calculated, in a supercell of 56 atoms whose images lie 9.5 Å apart. There, at one mean-value k-point, away from Γ, VASP relaxed 25 defect structures with PBEsol, and then, with r²SCAN, the best at each charge that the defect held. A relaxation stops, often at its first step in the second functional, once it is predicted to gain under 4 meV more in the first or 8 meV in the second, and that gain is counted. One that runs out of steps may have up to 50 meV left. The size correction (after Kumagai and Oba) uses a static permittivity of 8.5 to 9.5 by axis.", "The remaining notes are on the crystal's structure and ground state.", "The gap in r²SCAN is typically 20 to 30% too narrow, by our tests."], "caution": "Some of these results are doubtful; see the notes after them.", "structure": {"cell": {"a": 12.722, "b": 7.434, "c": 5.926}, "sites": [["Mg", "4a", 0, 0, 0], ["Mg", "4c", 0.2312, 0.25, 0.4927], ["Si", "4c", 0.4105, 0.25, 0.9059], ["S", "4c", 0.065, 0.25, 0.739], ["S", "4c", 0.4078, 0.25, 0.2611], ["S", "8d", 0.1661, 0.5242, 0.2533]], "relaxed_in": "r²SCAN", "starting_structure": "a calculated one from the Materials Project"}, "values": {"host_band_gap_eV": 4.03, "stable_charges": [4, 2, 0, -2], "further_charges_may_be_stable": true, "transition_levels": [{"charges": "+4/+2", "above_valence_band_eV": 0.17, "below_conduction_band_eV": 3.86}, {"charges": "+2/0", "above_valence_band_eV": 0.99, "below_conduction_band_eV": 3.04}, {"charges": "0/-2", "above_valence_band_eV": 1.16, "below_conduction_band_eV": 2.87}]}, "ground_state": {"method": "r²SCAN", "program": "our DFT code", "energy_above_hull_meV_per_atom": 0, "magnetic_order": "none"}, "notes_on_the_results": {"notes": ["VASP then ran HSE06 on eight of the defect's structures and on the perfect cell, with the atoms held. Those are the states that were stable in r²SCAN or might become so, and the hybrid hasn't tested any other charge. The valence-band top is the perfect cell's highest level, moved by r²SCAN's step from its k-point to the true top, and the gap of 4.0 eV is HSE06's by our DFT code.", "As the Fermi level rises through the gap, the defect's charge goes from +4 to +2, then 0, then −2. (+4/+2) lies 0.17 eV above the valence-band top and 3.86 eV below the conduction-band bottom. It takes more than one electron at once, but there the charge +3 lies 0.08 eV higher, so near that a negative U isn't shown. (+2/0) lies 0.99 eV above the valence-band top and 3.04 eV below the conduction-band bottom. It takes more than one electron at once (negative U), and there the charge +1 lies 0.40 eV higher. (0/−2) lies 1.16 eV above the valence-band top and 2.87 eV below the conduction-band bottom. It takes more than one electron at once (negative U), and there the charge −1 lies 0.17 eV higher.", "Counting from the valence-band top, the study from r²SCAN's energies, in the same gap, has (+4/+3) at 0.04 eV; (+3/+2) at 0.24 eV; (+2/−1) unsettled at 0.92 eV; (−1/−2) at 1.41 eV. That study's energy at a charge of −1 isn't plain r²SCAN's, whose self-interaction tends to spread a carrier. The trapped hole's energy is taken from its orbital, as calculated in the same structure without that carrier.", "At a charge of −2, it has 4 S at 2.31 to 2.41 Å, where Si had 4 S at 2.11 to 2.14 Å. At a charge of 0, it has 3 S at 2.34 Å, where Si had 4 S at 2.11 to 2.14 Å (of which 1 S is now 2.97 Å away), and lies 1.2 Å off the site, and one S atom has moved 0.9 Å off its site. At a charge of +2, it has 5 S at 2.37 to 2.80 Å, where Si had 4 S at 2.11 to 2.14 Å (of which 1 S is now 3.00 Å away), and lies 2.0 Å off the site, and one S atom has moved 1.8 Å off its site. At a charge of +4, it has 6 S at 2.48 to 2.78 Å, where Si had 4 S at 2.11 to 2.14 Å, and lies 2.2 Å off the site, and one S atom has moved 1.7 Å towards the defect's site.", "With self-interaction taken out, the study in r²SCAN traps a hole 1.41 eV from the valence-band top, at a charge of −1. Methods can differ by half an eV or more on such a carrier, even on one structure.", "That near the valence-band top, and at so high a charge, (+4/+2) may not lie in the gap at all, given the error of the correction for the cell's size.", "At a charge of +2 and +4 it has moved so far that it is really an interstitial beside a vacancy. This Mg has no valence electron left to give once the defect's charge is −2, so at 0, +2 and +4 the further holes are on the host's atoms, some of which may have formed a new bond. Only the nearest neighbours are listed, so longer bonds may be left out.", "HSE06 often makes so wide a gap too narrow, by a few tenths of an eV or, in the widest, by over 2 eV, so levels may lie further from one edge or both than is given, and one just inside the true gap may be missed."]}, "run_times": {"this_property": ["Our DFT code, r²SCAN single point (28 atoms, 16 k-points): 14 s on 4 vCPUs (AMD EPYC).", "Our DFT code, HSE06 single point (28 atoms, 18 k-points): 57 s on 32 vCPUs (AMD EPYC).", "Our DFT code, r²SCAN single point with band energies (28 atoms, 40 k-points, bands at 4 k-points): 11 s on 16 vCPUs (AMD EPYC).", "Our DFT code, r²SCAN DFPT Γ-point phonons, permittivity and Born charges with their ground state (28 atoms, 16 k-points, further k-points of its own for the field's response): 87 s on 16 vCPUs (AMD EPYC).", "pydefect, finite-size charge corrections, 42 runs: 2 to 4 s each on 4 vCPUs, summing to 1.8 min.", "Its runs, timed or not, include those on the perfect crystal, and the semilocal search for the defect's structures."]}}